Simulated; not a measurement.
{"formula": "KSi2P3", "space_group": "C2/c", "property": "the band gap in LAK, TASK, mTASK or HLE17, semilocal stand-ins for a hybrid", "method": {"name": "a meta-GGA made for gaps, starting from the crystal as relaxed in r²SCAN", "program": "VASP 6.6.1", "settings": {"functional": "HLE17"}, "run_in": "HLE17", "in_general": "Each meta-GGA is self-consistent on the ground state's structure and magnetic order, without spin–orbit coupling. Against measured gaps, our mean signed errors for s–p semiconductors and for insulators over 4.5 eV were: TASK +0.1 and −0.5 eV, mTASK +0.4 and +0.5, LAK −0.2 and −2.4, HLE17 −0.3 and −1.7, and r²SCAN −0.6 and −2.5. All were low for oxides with empty d shells, and TASK averaged −0.7 in oxides and fluorides. VASP gives the levels, and our own scripts find the band edges. Any check in GPAW calls Libxc through a wrapper of our own for LAK and HLE17, and makes some of its PAW files afresh.", "caveats": ["HLE17's authors scaled its exchange and correlation empirically, partly to match semiconductors' measured band gaps, and this crystal may have been among those used."]}, "structure": {"cell": {"a": 10.17, "b": 10.169, "c": 21.15, "beta": 96.91}, "sites": [["K", "8f", 0.0791, 0.1877, 0.0678], ["K", "8f", 0.1703, 0.4371, 0.432], ["Si", "4e", 0, 0.0605, 0.25], ["Si", "4e", 0, 0.5643, 0.25], ["Si", "8f", 0.0311, 0.1876, 0.874], ["Si", "8f", 0.2191, 0.4376, 0.6265], ["Si", "8f", 0.2481, 0.1876, 0.75], ["P", "8f", 0.0786, 0.3129, 0.5637], ["P", "8f", 0.1019, 0.4306, 0.185], ["P", "8f", 0.1155, 0.0554, 0.6838], ["P", "8f", 0.1345, 0.1942, 0.3151], ["P", "8f", 0.1487, 0.3197, 0.8162], ["P", "8f", 0.1719, 0.0624, 0.9364]], "relaxed_in": "r²SCAN", "starting_structure": "a measured one from the Crystallography Open Database"}, "values": {"band_gap_in_HLE17_in_eV": 1.62, "excess_of_the_least_direct_gap_over_the_band_gap_in_HLE17_in_eV": 0.03}, "notes_on_the_results": {"notes": ["Band gap in HLE17, by VASP, on the structure that r²SCAN gave: 1.62 eV, indirect, from a point near k = (0.2, 0.2, 0) to Γ. At their nearest, the two edges' k-points lie 0.18 Å⁻¹ apart. The least direct gap is 1.65 eV, at a point near k = (0, 0.02, 0.06). Here k is in the reciprocal axes of the conventional cell.", "Band gap in r²SCAN itself, by our DFT code in the ground state: 1.23 eV, indirect, from a point near k = (0.27, 0.27, 0) to Γ."]}, "run_times": {"this_calculation": ["VASP, HLE17 ground state and band-edge search (48 atoms, 15 k-points): 78 min on 16 vCPUs (Intel Xeon)."]}}